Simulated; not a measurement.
{"formula": "BaPd2InGe", "space_group": "P4/nmm", "property": "relaxed structure and formation energy", "method": {"name": "r²SCAN", "program": "dft", "known_error": "On alloys and other crystals with few anions or none in our tests, it missed measured formation enthalpies by 0.05 eV per atom and volumes by 1.5% on average. Its competing phases and elements may have used any of our builds. Put on one zero, their energies agreed within 0.13 meV per atom in nine of ten, but about one magnetic run in fifty ended in another state."}, "notes": ["A learned potential took the relaxation's first steps, and DFT finished it. No distortion of lower symmetry was looked for, except any that an order of spins or orbitals brings, so the crystal may be unstable against one.", "The hull is built from a list of measured and predicted phases of these elements, in the same method. Most of those were relaxed by a learned potential and then loosely by DFT, which in a few left the potential's cell as it was.", "In our tests the cohesive energies of 22 transition metals missed by 0.4 eV per atom on average, and a compound carries its elements' errors in proportion.", "The states at the Fermi level are averaged over about 0.1 eV.", "A label such as Pd1 counts that element's sites, in the structure's order.", "Our list of phases has no other structure of this formula, so none was compared."], "values": {"formation_energy_eV_per_atom": -0.698, "energy_above_hull_meV_per_atom": 24, "cohesive_energy_eV_per_atom": 4.0, "band_gap_eV": 0.0, "states_at_fermi_level_per_eV_per_atom": 0.62, "unenhanced_sommerfeld_coefficient_mJ_per_K2_per_mol_of_atoms": 1.46, "density_g_per_cm3": 7.9, "volume_Å3_per_atom": 22.61, "magnetic_order": "none", "dimensions_of_bonding": 3, "is_polar": false, "nearest_neighbours_Å": {"Pd–Ge": 2.56, "Pd–In": 2.81, "Ba–Pd": 3.44}, "neighbours": {"Ba": "8 Pd at 3.44 Å, 4 Ge at 3.50 Å and 4 In at 3.68 Å [1 more Ge at 3.76 Å]", "Pd1": "4 Ge at 2.56 Å, 4 Pd at 3.22 Å and 4 Ba at 3.44 Å", "Pd2": "1 Ge at 2.62 Å, 4 In at 2.81 Å and 4 Ba at 3.44 Å", "In": "4 Pd at 2.81 Å, 4 In at 3.22 Å and 4 Ba at 3.68 Å [distorted cuboctahedron]", "Ge": "5 Pd (4 at 2.56 and 1 at 2.62 Å) and 4 Ba at 3.50 Å [1 more Ba at 3.76 Å]"}, "shortest_distances_of_other_pairs_Å": {"Ge–Ge": 3.99}, "lowest_mixture_of_other_formulas": [{"formula": "BaPdGe", "space_group": "P2_13", "share_of_atoms": 0.6, "formation_energy_eV_per_atom": -0.822, "structure_is_by_analogy": true}, {"formula": "Pd13In9", "space_group": "P-3m1", "share_of_atoms": 0.209, "formation_energy_eV_per_atom": -0.588, "structure_is_by_analogy": true}, {"formula": "Pd2In3", "space_group": "P-3m1", "share_of_atoms": 0.191, "formation_energy_eV_per_atom": -0.556, "structure_is_from": "the Materials Project"}], "energy_above_that_mixture_meV_per_atom": 24}, "structure": {"origin_choice": 2, "cell": {"a": 4.549, "c": 10.927}, "sites": [["Ba", "2c", 0.25, 0.25, 0.2357], ["Pd", "2a", 0.75, 0.25, 0], ["Pd", "2c", 0.25, 0.25, 0.6515], ["In", "2b", 0.75, 0.25, 0.5], ["Ge", "2c", 0.25, 0.25, 0.8917]], "relaxed_in": "r²SCAN", "before_relaxation": {"source": "a calculated one from the Open Quantum Materials Database", "space_group": "P4/nmm", "origin_choice": 2, "cell": {"a": 4.587, "c": 11.046}, "sites": [["Ba", "2c", 0.25, 0.25, 0.236], ["Pd", "2a", 0.75, 0.25, 0], ["Pd", "2c", 0.25, 0.25, 0.6529], ["In", "2b", 0.75, 0.25, 0.5], ["Ge", "2c", 0.25, 0.25, 0.8915]]}}, "notes_on_the_results": {"notes": ["The formation energy is relative to bcc Ba, fcc Pd (ferromagnetic in r²SCAN, unlike the real metal; the moments lower that metal by about 10 meV per Pd atom), tetragonal In and diamond Ge.", "No lower state came from starting with parallel or opposed spins."]}, "run_times": {"relaxation_and_ground_state": ["The learned potential PET-MAD, first guess at the structure, which DFT may not use (10 atoms): 13 s on 4 vCPUs (AMD EPYC).", "r²SCAN single point, 9 runs: from 13 s (10 atoms, 144 k-points, light settings) to 42 s (10 atoms, 144 k-points, spin-polarised, light settings) on 4 vCPUs (AMD EPYC), summing to 3.4 min.", "r²SCAN single point, 2 runs (20 atoms, 72 k-points, spin-polarised, light settings): 17 to 18 s each on 16 vCPUs (AMD EPYC).", "r²SCAN relaxation (10 atoms, 192 k-points, 5 steps): 10 s on 16 vCPUs (Intel Xeon).", "r²SCAN single point with band energies (10 atoms, 196 k-points, bands at 121 k-points): 11 s on 16 vCPUs (Intel Xeon).", "Together these used 29 vCPU-minutes."]}}